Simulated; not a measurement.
{"formula": "FeMo6Se8", "space_group": "P1", "property": "relaxed structure and formation energy", "method": {"name": "r²SCAN", "program": "dft", "known_error": "On compounds other than oxides and halides in our tests, it missed measured formation enthalpies by 0.06 eV per atom and volumes by 1.6% on average. Its competing phases and elements may have used any of our builds. Put on one zero, their energies agreed within 0.13 meV per atom in nine of ten, but about one magnetic run in fifty ended in another state."}, "notes": ["The hull is built from a list of measured and predicted phases of these elements, in the same method. Most of those were relaxed by a learned potential and then loosely by DFT, which in a few left the potential's cell as it was.", "In our tests the cohesive energies of 22 transition metals missed by 0.4 eV per atom on average, and a compound carries its elements' errors in proportion.", "A label such as Mo1 counts that element's sites, in the structure's order.", "The formation energy is relative to ferromagnetic bcc Fe, bcc Mo and trigonal Se.", "Its gap is called direct or indirect in the zone of the magnetic cell, which is twice as large as the crystal's primitive cell and folds its bands.", "r²SCAN's large moments can open a gap in a chalcogenide or pnictide of Fe, Co or Ni that is really a metal, as FeSe is, though a real gap may also be over twice as wide.", "r²SCAN can choose the wrong magnetic order, or give one to a crystal that really has none.", "r²SCAN puts the magnetic metals Cr, Fe and Co too low in energy beside many of their compounds, so this crystal's energy above the hull may be too high."], "caution": "Some of these results are doubtful; see the notes after them.", "values": {"formation_energy_eV_per_atom": -0.576, "energy_above_hull_meV_per_atom": 23, "cohesive_energy_eV_per_atom": 4.49, "band_gap_eV": 0.1, "gap_is_direct": false, "least_direct_gap_eV": 0.19, "density_g_per_cm3": 6.57, "volume_Å3_per_atom": 21.3, "magnetic_order": "antiferromagnetic", "kind_of_order_is_decided_in_this_method": true, "net_moment_μB_per_formula_unit": 0.0, "dimensions_of_bonding": 3, "is_polar": true, "nearest_neighbours_Å": {"Fe–Se": 2.4, "Mo–Se": 2.53}, "neighbours": {"Fe": "4 Se at 2.40 to 2.51 Å and 3 Mo (1 at 2.60, 1 at 3.03 and 1 at 3.10 Å) [FeSe₄, with angles of 99 to 130°]", "Mo1": "5 Se at 2.56 to 2.74 Å, 1 Fe at 2.60 Å and 4 Mo at 2.66 to 2.71 Å", "Mo2, Mo5 and Mo6": "5 Se at 2.53 to 2.73 Å and 4 Mo at 2.63 to 2.78 Å", "Mo3 and Mo4": "5 Se at 2.53 to 2.73 Å, 4 Mo at 2.63 to 2.78 Å and 1 Fe at 3.03 to 3.10 Å", "Se1": "1 Fe at 2.40 Å and 3 Mo (1 at 2.57, 1 at 2.58 and 1 at 2.71 Å)", "Se2, Se4 and Se5": "4 Mo at 2.56 to 2.73 Å", "Se3, Se7 and Se8": "1 Fe at 2.42 to 2.51 Å and 4 Mo at 2.58 to 2.74 Å", "Se6": "3 Mo (2 at 2.53 and 1 at 2.57 Å)"}, "lowest_mixture_of_other_formulas": [{"formula": "MoSe2", "space_group": "R3m", "share_of_atoms": 0.8, "formation_energy_eV_per_atom": -0.749, "structure_is_from": "the Materials Project"}, {"formula": "Mo", "share_of_atoms": 0.133}, {"formula": "Fe", "share_of_atoms": 0.067}], "energy_above_that_mixture_meV_per_atom": 23}, "structure": {"cell": {"a": 6.803, "b": 6.827, "c": 6.912, "alpha": 92.22, "beta": 92.24, "gamma": 94.69}, "sites": [["Fe", "1a", 0, 0, 0], ["Mo", "1a", 0.1038, 0.0653, 0.3643], ["Mo", "1a", 0.2774, 0.7557, 0.4937], ["Mo", "1a", 0.3197, 0.0974, 0.7033], ["Mo", "1a", 0.4033, 0.9306, 0.1725], ["Mo", "1a", 0.4493, 0.2787, 0.3971], ["Mo", "1a", 0.6176, 0.9688, 0.5196], ["Se", "1a", 0.0775, 0.7125, 0.1673], ["Se", "1a", 0.142, 0.385, 0.5722], ["Se", "1a", 0.2626, 0.2576, 0.0616], ["Se", "1a", 0.4834, 0.7863, 0.8128], ["Se", "1a", 0.5843, 0.6473, 0.3105], ["Se", "1a", 0.6495, 0.2993, 0.7138], ["Se", "1a", 0.7441, 0.1383, 0.2049], ["Se", "1a", 0.9772, 0.8782, 0.6648]], "relaxed_in": "r²SCAN", "before_relaxation": {"source": "a calculated one from the Alexandria database", "space_group": "P1", "cell": {"a": 6.808, "b": 6.842, "c": 6.887, "alpha": 91.39, "beta": 91.41, "gamma": 94.36}, "sites": [["Fe", "1a", 0, 0, 0], ["Mo", "1a", 0.0904, 0.0584, 0.3645], ["Mo", "1a", 0.269, 0.7445, 0.4947], ["Mo", "1a", 0.3074, 0.0874, 0.7085], ["Mo", "1a", 0.3968, 0.9265, 0.1677], ["Mo", "1a", 0.4391, 0.2754, 0.3943], ["Mo", "1a", 0.6146, 0.9609, 0.5177], ["Se", "1a", 0.0694, 0.7087, 0.169], ["Se", "1a", 0.1257, 0.375, 0.5718], ["Se", "1a", 0.2554, 0.2585, 0.0598], ["Se", "1a", 0.4758, 0.7724, 0.8117], ["Se", "1a", 0.5813, 0.6423, 0.3092], ["Se", "1a", 0.6399, 0.2883, 0.7104], ["Se", "1a", 0.7351, 0.1342, 0.1977], ["Se", "1a", 0.9677, 0.8667, 0.6692]]}}, "notes_on_the_results": {"notes": ["DFT reaches this structure both by itself and after a learned potential has taken the relaxation's first steps. No distortion of lower symmetry was looked for, except any that an order of spins or orbitals brings, so the crystal may be unstable against one.", "Through its 4 Se, Fe shares a face with 1 Mo, edges with 2 Mo, and corners with 8 Mo. Through its 5 Se, each Mo shares a face with 0 to 1 Fe, edges with 0 to 1 Fe and 5 Mo, and corners with 0 to 2 Fe and 4 Mo (Mo–Se–Mo 126 to 136°).", "Learned potentials relaxed some other structures of this formula and put them higher, and DFT didn't calculate them, so one may still be lower."]}, "run_times": {"relaxation_and_ground_state": ["The learned potential PET-OMat, first guess at the structure, which DFT may not use (15 atoms): 17 s on 4 vCPUs (Intel Xeon).", "r²SCAN single point, 18 runs: from 18 s (15 atoms, 120 k-points, light settings) to 3.2 min (30 atoms, 60 k-points, spin-polarised, light settings) on 16 vCPUs, summing to 25 min.", "r²SCAN relaxation, 3 runs (spin-polarised): from 57 s (15 atoms, 48 k-points, 6 steps) to 3.5 min (30 atoms, 60 k-points, 5 steps) on 16 vCPUs (Intel Xeon), summing to 8.0 min.", "r²SCAN single point with band energies, 3 runs (30 atoms, 144 k-points, spin-polarised): from 3.7 min (bands at 130 k-points) to 7.0 min (bands at 91 k-points) on 16 vCPUs, summing to 15 min.", "Together these used 13 vCPU-hours."]}}